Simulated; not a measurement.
{"formula": "CuBSe2", "space_group": "Pna2_1", "property": "doping limits", "method": {"name": "r²SCAN supercells of the charged native defects, at one k-point, corrected for their size, and set against HSE06's band edges", "program": "VASP 6.6.1, with our DFT code for the band edges and the permittivity, and pydefect 0.10.1 for the correction", "known_error": "Where two crystals' limits differed by 0.75 eV or more, the one with the lower value had reached the higher measured carrier density in 26 of 26 p-type pairs, mostly against three oxides, and 36 of 47 n-type ones, and in wide gaps the limits can be too hopeful by 0.7 eV or more."}, "notes": ["The limits are from vacancies of Cu, B and Se; interstitial Cu, B and Se; the antisites Se on Cu, Se on B, Cu on Se, B on Se and B on Cu. Net charges are in brackets, with any spin. With its electrons paired, each is taken at its usual charges, or, if it has none, at growing charges of both signs, up to one that is too great for it, and beyond 4 only as far as its ions' full charges lead. Unpaired electrons are tried where one of those states has a level for them. A listed state needn't be the defect's stable one anywhere in the gap, and at a high charge may include carriers that the host traps beside it. The supercell has 64 atoms, and its images lie 11.3 Å apart. There, at one mean-value k-point, away from Γ, VASP relaxed 64 defect structures with PBEsol, and then, with r²SCAN, each defect's best at each charge that it held. A relaxation stops, often at its first step in the second functional, once it is predicted to gain under 4 meV more in the first or 8 meV in the second, and that gain is counted. One that runs out of steps may have up to 50 meV left. The size correction (after Kumagai and Oba) uses a static permittivity of 9.3 to 9.8 by axis.", "A limit is the Fermi level at which the first of these native defects costs nothing, and says nothing of whether a dopant dissolves or is shallow.", "The remaining notes are on the crystal's structure and ground state.", "r²SCAN puts Cu's and Ag's filled d levels too high, so such a compound's gap is typically 0.6 to 1.1 eV too narrow, and can close."], "caution": "Some of these results are doubtful; see the notes after them.", "values": {"host_band_gap_eV": 2.6, "p_type_limit_above_valence_band_eV": -0.91, "n_type_limit_below_conduction_band_eV": 2.0, "growth_for_these_limits": "the best for each doping"}, "structure": {"cell": {"a": 6.137, "b": 7.381, "c": 5.986}, "sites": [["Cu", "4a", 0.0876, 0.1257, 0], ["B", "4a", 0.0647, 0.6266, 0.0084], ["Se", "4a", 0.0577, 0.6044, 0.6558], ["Se", "4a", 0.1072, 0.144, 0.607]], "relaxed_in": "r²SCAN", "starting_structure": "a calculated one from the Alexandria database"}, "ground_state": {"method": "r²SCAN", "program": "our DFT code", "energy_above_hull_meV_per_atom": 44, "magnetic_order": "none"}, "notes_on_the_results": {"notes": ["Aligned by the mean electrostatic potential, HSE06's valence-band top lies 0.55 eV below r²SCAN's, and its conduction-band bottom 0.19 eV above r²SCAN's, whose gap is 1.86 eV with the supercell's settings. HSE06 can make a gap this wide too narrow, and both limits too hopeful. In our tests the limits were up to 0.7 eV too hopeful in main-group oxides and nitrides, and the gaps fell shortest in salts, while those of titanates and a tantalate were about right. The chemical potentials are bounded by the crystal's competing phases, calculated in our DFT code with r²SCAN at 0 K. Any lower form of its own formula is ignored. These energies put the crystal 44 meV per atom above its competing phases of other formulas, so it is taken as level with them, which narrows the chemical potentials' range or fixes them.", "p-type limit: −0.91 eV, counted from the valence-band top into the gap, and so inside the band. Only with the Fermi level there would the Se vacancy (2+) cost nothing. This is with chemical potentials, counted from the elements at 0 K, of −0.33 eV for Cu, −0.37 eV for B and −0.11 eV for Se, in equilibrium with solid BSe from our own calculations, solid Cu₃BSe₄ from Alexandria and solid BSe₂ from the Materials Project. The limit depends on how stable solid BSe really is, for which only a predicted structure was used.", "In that growth, with the Fermi level at the valence-band top, the formation energies, in the order in which the donors would pin it, are 1.82 eV for the Se vacancy (2+), 2.04 eV for B on Cu (2+), 3.38 eV for interstitial B (3+), 1.46 eV for interstitial Cu (+), 2.02 eV for Se on B (+), 2.15 eV for Se on Cu (+), 2.52 eV for Cu on Se (+), 2.52 eV for the Se vacancy (+, spin 1/2), 2.95 eV for B on Cu (+, spin 1/2) and 3.64 eV for B on Se (+). Around the Se vacancy (2+), its 2 nearest B (at first 2.09 Å away) move about 0.8 Å outwards, and its 2 nearest Cu (at first 2.36 to 2.41 Å away) move about 0.6 Å outwards.", "n-type limit: 2.00 eV, counted from the conduction-band bottom into the gap. With the Fermi level there, the Cu vacancy (−) costs nothing. This is with chemical potentials, counted from the elements at 0 K, of −0.13 eV for Cu, −0.16 eV for B and −0.31 eV for Se, in equilibrium with solid BSe from our own calculations, solid Cu₃BSe₄ from Alexandria and solid B₇Se₃ from our own calculations. The limit depends on how stable solid BSe, solid Cu₃BSe₄ and solid B₇Se₃ really are, for which only a predicted structure was used.", "In that growth, with the Fermi level at the conduction-band bottom, the formation energies, in the order in which the acceptors would pin it, are −2.00 eV for the Cu vacancy (−), −3.97 eV for the B vacancy (3−), −2.32 eV for the B vacancy (2−, spin 1/2), −0.88 eV for B on Se (3−), −0.50 eV for B on Se (2−, spin 1/2), −0.35 eV for the Se vacancy (2−), 0.72 eV for Cu on Se (3−), 0.84 eV for Cu on Se (2−, spin 1/2), 0.43 eV for B on Se (−), 0.73 eV for the Se vacancy (−, spin 1/2), 2.30 eV for interstitial Se (2−), 1.15 eV for Cu on Se (−) and 3.34 eV for interstitial Se (−, spin 1/2). Around the Cu vacancy (−), its 4 nearest Se (at first 2.36 to 2.41 Å away) move about 0.1 Å inwards.", "Interstitial B (2+), Se on Cu (3+), Se on Cu (2+), Se on B (3+), Se on B (2+), Cu on Se (3+), Cu on Se (2+), B on Se (3+) and B on Se (2+) are left out, since each doesn't hold that charge here, and takes electrons from the valence band or from distant atoms. Whether a defect holds a charge was tested only in PBEsol or r²SCAN, so a state that is left out might be held with the Fermi level between r²SCAN's band edge and HSE06's. The p-type limit lies beyond r²SCAN's own band edge, so such a state could pin the Fermi level sooner. A hole or an electron in a wide orbital that is made of a band's own states is taken to move with that band's edge from r²SCAN to HSE06. The formation energies above include that change, which is 1.10 eV for B on Se (+) and 0.55 eV for the B vacancy (2−, spin 1/2). Far inside a band, a charge state that wasn't calculated can form first. So may one that the defect doesn't hold at the band's edge. Such a limit can therefore be too hopeful, by up to about 1 eV.", "Another form of this crystal is 2 meV per atom lower, so this one may be unstable to a distortion that this supercell can't hold."]}, "run_times": {"this_property": ["Our DFT code, r²SCAN single point (16 atoms, 36 k-points): 13 s on 4 vCPUs (AMD EPYC).", "Our DFT code, HSE06 single point with band energies (16 atoms, 32 k-points, bands at 4 k-points): 2.3 min on 16 vCPUs (AMD EPYC).", "Our DFT code, r²SCAN single point with band energies (16 atoms, 64 k-points, bands at 4 k-points): 21 s on 4 vCPUs (AMD EPYC).", "Our DFT code, r²SCAN DFPT Γ-point phonons, permittivity and Born charges with their ground state (16 atoms, 72 k-points, further k-points of its own for the field's response): 2.1 min on 16 vCPUs (AMD EPYC).", "pydefect, finite-size charge corrections, 87 runs: 2 to 3 s each on 4 vCPUs (AMD EPYC), summing to 3.1 min.", "Its runs, timed or not, include those on the perfect crystal, and any on an element, but not those behind its hull of competing phases."]}}